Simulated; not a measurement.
{"formula": "C2H12CuN8O8", "space_group": "C2/c", "property": "effective masses", "method": {"name": "r²SCAN+rVV10 without spin–orbit coupling or phonons, as the bare bands' conductivity masses, averaged over each edge's carriers at 300 K", "program": "The DFT code and BoltzTraP2 26.3.1"}, "notes": ["A carrier's mass is the harmonic mean over directions.", "The distance to the next band is the least at one k-point, among the states within 0.1 eV of the edge.", "A density-of-states mass is that of one band with both spins which would hold as many carriers.", "The moments are held in their order, which a real crystal may have lost at 300 K. Another order, even of nearly the same energy, can halve or double a heavy mass.", "Values are capped at 50 mₑ. A heavier mass is only rough, and the interpolation's noise can make it far too light.", "Coordinates of k are in the reciprocal axes of the conventional cell.", "The remaining notes are on the crystal's structure and ground state.", "Without a U, the gap in r²SCAN+rVV10 of a compound with moments on an open d shell can be several times too narrow.", "r²SCAN+rVV10 can choose the wrong magnetic order, or give one to a crystal that really has none."], "caution": "Some of these results are doubtful; see the notes after them.", "values": {"electron_mass_mₑ": 8.1, "electron_masses_by_direction_mₑ": {"along c": 3.4, "along b": 23, "normal to the bc plane": 30}, "electron_density_of_states_mass_mₑ": 7.2, "effective_density_of_conduction_states_at_300_K_per_cm3": 4.9e+20, "conduction_bottom_at": "zone-boundary point k = (1, 0, 0)", "distance_to_the_next_conduction_band_of_its_spin_eV": 0.0, "distance_to_the_conduction_bottom_of_the_other_spin_eV": 0.05, "hole_mass_mₑ": 12, "hole_masses_by_direction_mₑ": {"at 2° from a": 6.5, "along b": 11, "at 2° from the normal to the ab plane": "over 50"}, "hole_density_of_states_mass_mₑ": 7.8, "effective_density_of_valence_states_at_300_K_per_cm3": 5.5e+20, "valence_top_at": "zone-boundary point k = (1, 0, −0.5)", "distance_to_the_next_valence_band_of_its_spin_eV": 0.0, "distance_to_the_valence_top_of_the_other_spin_eV": 0.63}, "structure": {"cell": {"a": 12.684, "b": 9.986, "c": 8.985, "beta": 108.51}, "sites": [["Cu", "4e", 0, 0.174, 0.25], ["C", "8f", 0.0556, 0.3117, 0.746], ["O", "8f", 0.0008, 0.1692, 0.542], ["O", "8f", 0.1065, 0.4534, 0.9504], ["O", "8f", 0.1667, 0.2538, 0.5962], ["O", "8f", 0.2388, 0.3678, 0.8748], ["N", "8f", 0.0778, 0.2429, 0.6256], ["N", "8f", 0.1097, 0.3159, 0.245], ["N", "8f", 0.1209, 0.0345, 0.3061], ["N", "8f", 0.1386, 0.3798, 0.8596], ["H", "8f", 0.0755, 0.3871, 0.1629], ["H", "8f", 0.1004, 0.0454, 0.8619], ["H", "8f", 0.14, 0.3608, 0.3517], ["H", "8f", 0.1372, 0.0018, 0.2085], ["H", "8f", 0.1752, 0.2754, 0.2184], ["H", "8f", 0.1937, 0.0723, 0.3784]], "relaxed_in": "r²SCAN+rVV10", "starting_structure": "a measured one from the Crystallography Open Database"}, "ground_state": {"method": "r²SCAN+rVV10", "program": "dft", "energy_above_hull_meV_per_atom": 464, "magnetic_order": "ferromagnetic", "kind_of_order_is_decided_in_this_method": false}, "notes_on_the_results": {"notes": ["Holes, whose edge lies at the zone-boundary point k = (1, 0, −0.5): 6.53 mₑ at 2° from a, 11.0 along b and 67 at 2° from the normal to the ab plane, with a harmonic mean of 11.6. Their density-of-states mass, that of one band with both spins which would hold as many carriers as all their valleys do, is 7.84 mₑ. Two bands of one spin meet at the edge, to within 5 meV. The other spin's edge lies about 0.63 eV lower.", "The gap of these bands, 1.49 eV, is well under HSE06's, 3.04, but HSE06 can overstate the gaps of such compounds, so either may be the nearer.", "The remaining notes are on the crystal's structure and ground state.", "Its volume ends 7% smaller than in the measured structure from which it began. The calculation leaves out thermal and zero-point expansion.", "The magnetic order is undecided, since the lowest states are too close to rank with confidence.", "The gap depends on the order: in r²SCAN+rVV10 and on the same k-points, another state, with opposed spins and no net moment, has a gap that is 0.06 eV wider."], "on_the_method": {"known_error": "We have no test on magnets or on crystals of molecules or on bands as narrow as its electrons' and holes', whose masses depend strongly on the functional, and whose real carriers often hop as small polarons."}}, "run_times": {"this_property": ["r²SCAN+rVV10 single point with band energies, 6 runs (62 atoms, 96 k-points, spin-polarised): from 38 s (bands at 12 k-points) to 3.2 min (bands at 320 k-points) on 16 vCPUs (AMD EPYC), summing to 8.9 min.", "BoltzTraP2, band interpolation and Boltzmann transport (62 atoms, 12 bands, 237 irreducible k-points): 6 s on 4 vCPUs (AMD EPYC).", "Together these used 2.4 vCPU-hours."]}}